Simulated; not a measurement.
{"formula": "Rb2NaCeF6", "space_group": "I4/m", "property": "effective masses", "method": {"name": "r²SCAN+U without spin–orbit coupling or phonons, as the bare bands' conductivity masses, averaged over each edge's carriers at 300 K", "program": "The DFT code and BoltzTraP2 26.3.1"}, "notes": ["A carrier's mass is the harmonic mean over directions.", "The distance to the next band is the least at one k-point, among the states within 0.1 eV of the edge.", "A density-of-states mass is that of one band with both spins which would hold as many carriers.", "The moments are held in their order, which a real crystal may have lost at 300 K. Another order, even of nearly the same energy, can halve or double a heavy mass.", "Values are capped at 50 mₑ. A heavier mass is only rough, and the interpolation's noise can make it far too light.", "These masses can depend strongly on the U, and with the same U two codes differed by a quarter in one of our tests. Real carriers in such a crystal may hop as small polarons, which are left out.", "Coordinates of k are in the reciprocal axes of the conventional cell.", "The remaining notes are on the crystal's structure and ground state.", "In our tests on UO₂, CeO₂ and CeF₃, the gap in r²SCAN+U was about 1 to 3 eV too narrow (against the measured gaps in Chen and Kaltsoyannis, J. Phys. Chem. C 126, 11426, 2022; Lukens et al., Chemical Science, 2023; and Itoh et al., Journal of Luminescence, 2009).", "r²SCAN+U can choose the wrong magnetic order, or give one to a crystal that really has none."], "caution": "Some of these results are doubtful; see the notes after them.", "values": {"electron_mass_mₑ": "over 50", "electron_masses_by_direction_mₑ": {"in the ab plane": "over 50", "along c": "over 50"}, "electron_density_of_states_mass_mₑ": 48, "effective_density_of_conduction_states_at_300_K_per_cm3": 8.4e+21, "conduction_bottom_at": "zone-boundary point k = (0.5, 0, 0.5)", "distance_to_the_next_conduction_band_of_its_spin_eV": 0.0, "distance_to_the_conduction_bottom_of_the_other_spin_eV": 0.21, "hole_mass_mₑ": "over 50", "hole_masses_by_direction_mₑ": {"in the ab plane": "over 50", "along c": "over 50"}, "hole_density_of_states_mass_mₑ": 34, "effective_density_of_valence_states_at_300_K_per_cm3": 5.1e+21, "valence_top_at": "zone-boundary point k = (0.5, 0.5, 0.5)", "distance_to_the_next_valence_band_of_its_spin_eV": "over 3", "distance_to_the_valence_top_of_the_other_spin_eV": "over 3"}, "structure": {"cell": {"a": 6.321, "c": 9.183}, "sites": [["Rb", "4d", 0, 0.5, 0.25], ["Na", "2a", 0, 0, 0], ["Ce", "2b", 0, 0, 0.5], ["F", "4e", 0, 0, 0.2503], ["F", "8h", 0.1957, 0.3039, 0]], "relaxed_in": "r²SCAN+U (U = 1 eV on Ce)", "starting_structure": "a guess, made by putting other elements into another crystal's structure, and relaxing or resizing it with learned potentials"}, "ground_state": {"method": "r²SCAN+U", "program": "dft", "energy_above_hull_meV_per_atom": 33, "magnetic_order": "ferromagnetic", "kind_of_order_is_decided_in_this_method": false}, "notes_on_the_results": {"notes": ["Electrons, whose edge lies at the zone-boundary point k = (0.5, 0, 0.5): 1200 mₑ in the ab plane and 260 along c, with a harmonic mean of 550. Their density-of-states mass, that of one band with both spins which would hold as many carriers as all their valleys do, is 48.1 mₑ. At the edge's own wavevector, the next band of its spin lies 0.02 eV higher. Among the states within 0.1 eV of the edge, that vertical distance falls to zero. The other spin's edge lies about 0.21 eV higher.", "The valence band comes within 0.02 eV of its top at the zone-boundary point k = (0.5, 0, 0.5) too.", "Holes, whose edge lies at the zone-boundary point k = (0.5, 0.5, 0.5): 13000 mₑ in the ab plane and 33000 along c, with a harmonic mean of 16000. Their band comes within 0.02 eV of that edge at the zone-boundary point k = (0.5, 0, 0.5), where the gap counts as direct. Their density-of-states mass, that of one band with both spins which would hold as many carriers as all their valleys do, is 34.5 mₑ. At the edge's own wavevector, the next band of its spin lies 4.77 eV lower. Among the states within 0.1 eV of the edge, that vertical distance is no smaller. The other spin's edge lies about 4.72 eV lower.", "HSE06 puts the conduction bottom at Γ, so the electrons' masses may differ from these.", "HSE06 puts the valence top at Γ, so the holes' masses may differ from these.", "The gap of these bands, 2.39 eV, is well under HSE06's, 4.06, so their edges may be other states than the real ones, or have other shapes.", "The conduction band may be cerium's 4f, which r²SCAN misplaces.", "The remaining notes are on the crystal's structure and ground state.", "The magnetic order is undecided, since the lowest states are too close to rank with confidence."], "on_the_method": {"known_error": "We have no test on magnets or on bands as narrow as its electrons' and holes', whose masses depend strongly on the functional and the U, and whose real carriers often hop as small polarons."}}, "run_times": {"this_property": ["r²SCAN+U single point with band energies, 5 runs (10 atoms, 6×6×6 k-mesh, spin-polarised): from 13 s (bands at 24 k-points) to 65 s (bands at 320 k-points) on 16 vCPUs (Intel Xeon), summing to 2.5 min.", "BoltzTraP2, band interpolation and Boltzmann transport (10 atoms, 6 bands, 93 irreducible k-points): 7 s on 4 vCPUs (AMD EPYC).", "Together these used 41 vCPU-minutes."]}}